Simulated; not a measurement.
{"formula": "Zn3BeTe4", "space_group": "I-42m", "property": "point defect", "of": {"defect": "Al on Be's site"}, "method": {"name": "HSE06 supercell at one k-point, with the atoms held where r²SCAN+rVV10 left them after a search in PBEsol, and corrected for its size", "program": "VASP 6.6.1, with our DFT code for the band gap and the permittivities, and pydefect 0.10.1 for the correction"}, "notes": ["Charges from +1 to −1 were calculated, in a supercell of 48 atoms whose images lie 11.2 Å apart. There, at one mean-value k-point, away from Γ, VASP relaxed twelve defect structures with PBEsol, and then, with r²SCAN+rVV10, the best at each charge that the defect held. A relaxation stops, often at its first step in the second functional, once it is predicted to gain under 4 meV more in the first or 8 meV in the second, and that gain is counted. One that runs out of steps may have up to 50 meV left. The size correction (after Kumagai and Oba) uses a static permittivity of 9.8 to 9.9 by axis.", "Only the nearest neighbours are listed, so longer bonds may be left out.", "The remaining notes are on the crystal's structure and ground state.", "The gap in r²SCAN+rVV10 is typically 20 to 30% too narrow, by our tests.", "With spin–orbit coupling a gap in r²SCAN+rVV10 is usually too narrow, so it needn't be nearer the real one than the gap without."], "caution": "Some of these results are doubtful; see the notes after them.", "values": {"host_band_gap_eV": 2.78, "stable_charges": [1, -1], "transition_levels": [{"charges": "+1/-1", "above_valence_band_eV": 2.28, "below_conduction_band_eV": 0.5}]}, "structure": {"cell": {"a": 5.972, "c": 11.918}, "sites": [["Zn", "2a", 0, 0, 0], ["Zn", "4d", 0, 0.5, 0.25], ["Be", "2b", 0, 0, 0.5], ["Te", "8i", 0.2368, 0.2368, 0.3802]], "relaxed_in": "r²SCAN+rVV10", "starting_structure": "a calculated one from the Alexandria database"}, "ground_state": {"method": "r²SCAN+rVV10", "program": "our DFT code", "energy_above_hull_meV_per_atom": 6, "magnetic_order": "none"}, "notes_on_the_results": {"notes": ["VASP then ran HSE06 on four of the defect's structures and on the perfect cell, with the atoms held. Those are the states that were stable in r²SCAN or might become so, and the hybrid hasn't tested any other charge. The valence-band top is the perfect cell's highest level, moved by r²SCAN's step from its k-point to the true top, and the gap of 2.8 eV is HSE06's by our DFT code. These values leave out spin–orbit coupling, which narrows the ground state's gap by 0.27 eV.", "As the Fermi level rises through the gap, the defect's charge goes from +1 to −1. (+1/−1) lies 2.28 eV above the valence-band top and 0.50 eV below the conduction-band bottom. It takes more than one electron at once (negative U), and there the charge 0 lies 0.40 eV higher.", "Counting from the valence-band top, the study from r²SCAN+rVV10's energies, in the same gap, has (+1/−1) at 2.23 eV.", "At a charge of +1, it has 4 Te at 2.60 Å, where Be had 4 Te at 2.46 Å. At a charge of −1, it has 3 Te at 2.75 Å and 3 Zn at 2.79 to 2.92 Å, where Be had 4 Te at 2.46 Å (of which 1 Te is now 4.29 Å away), and lies 1.9 Å off the site.", "HSE06 often makes so wide a gap too narrow, by a few tenths of an eV or, in the widest, by over 2 eV, so levels may lie further from one edge or both than is given, and one just inside the true gap may be missed."], "on_the_method": {"known_error": "Twenty donors' levels were 0.13 eV from measured ones on average, but the eight deeper than 0.1 eV were 0.3 off and the worst 1.2."}}, "run_times": {"this_property": ["Our DFT code, r²SCAN single point, 2 runs (8 atoms): 8 s (200 k-points) and 13 s (75 k-points) on 4 vCPUs.", "Our DFT code, r²SCAN single point with band energies, 2 runs (8 atoms, 75 k-points): 8 s (bands at 25 k-points) and 21 s (bands at 49 k-points) on 4 vCPUs.", "Our DFT code, HSE06 single point with band energies (8 atoms, 75 k-points, bands at 4 k-points): 79 s on 16 vCPUs (AMD EPYC).", "Our DFT code, r²SCAN single point with band energies (8 atoms, 5×5×5 k-mesh, bands at 4 k-points): 10 s on 4 vCPUs (AMD EPYC).", "Our DFT code, r²SCAN DFPT Γ-point phonons, permittivity and Born charges with their ground state (8 atoms, 75 k-points, 7×7×7 k-mesh for the density and further k-points of its own for the field's response): 51 s on 16 vCPUs (AMD EPYC).", "pydefect, finite-size charge corrections, 19 runs: 2 to 3 s each on 4 vCPUs (AMD EPYC), summing to 41 s.", "Its runs, timed or not, include those on the perfect crystal, and the semilocal search for the defect's structures."]}}